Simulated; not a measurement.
{"formula": "Ag2GaTe3", "space_group": "Cc", "property": "orbital make-up of the electronic states", "method": {"name": "r²SCAN+rVV10, with Löwdin's projections of the states", "program": "our DFT code", "known_error": "In our tests on 61 crystals, our DFT code and VASP agreed within 0.05 eV on a centre and 1 point on a share nine times in ten, but another choice of orbitals often changes a share by 10 to 60% of itself, and typically moves a centre by 0.1 eV, or by 0.3 for an early metal's d and 0.7 for a metal's p."}, "notes": ["Our DFT code projects the states on free atoms' orbitals, made orthogonal by Löwdin's method, and our own script averages over energy, so counts and shares are approximate.", "A shell's centre is the mean energy of the middle 80% of its filled states, over all its element's atoms, and its marks are the means around their 10% and 90% points. Its count includes its share of the bonds, so a formally empty shell has one too.", "Energies are from the Fermi level, and states are counted down to −12 eV, or −17 for Ga 4s, Ga 4p, Te 5s and Te 5p. A shell may have gaps between its marks, so its centre is a mean and needn't be a level. Weight in a distant band can pull a mark far out, and the centre too.", "Densities of states are of both spins, and are converged to about 5%, except beside narrow peaks and in dips. Those at the Fermi level are averaged over about 0.1 eV, so beside a steep edge they take in its tail.", "The rest of the states lies in shells that aren't named, such as most elements' outer s, or in no orbital, as between the atoms. Most metals' empty p shells aren't projected on, so their neighbours' counts and shares take in part of that weight.", "These states are calculated without spin–orbit coupling, which would split Te 5p."], "values": {"filled_shells": {"Ag 4d": {"electrons_per_atom": 9.8, "centre_eV": -4.1, "lower_mark_eV": -4.7, "upper_mark_eV": -2.4}, "Ga 4s": {"electrons_per_atom": 1.2, "centre_eV": -7.09, "lower_mark_eV": -11.9, "upper_mark_eV": -3.8}, "Ga 4p": {"electrons_per_atom": 1.9, "centre_eV": null, "lower_mark_eV": null, "upper_mark_eV": -1.4}, "Te 5s": {"electrons_per_atom": 1.7, "centre_eV": -11.19, "lower_mark_eV": -11.9, "upper_mark_eV": -7.2}, "Te 5p": {"electrons_per_atom": 4.4, "centre_eV": -2.53, "lower_mark_eV": -5.1, "upper_mark_eV": -0.5}}, "states_at_the_fermi_level_per_eV_per_atom": 0.49, "mean_states_per_eV_per_atom_in_ranges_from_the_fermi_level": {"−1.5 to 0 eV": 0.7, "−0.3 to 0 eV": 0.51, "0 to 0.3 eV": 0.43, "0 to 1.5 eV": 0.11}, "shares_at_the_fermi_level_percent": {"Te 5p": 77, "Ag 4d": 16, "Ga 4p": 2, "Te 5s": 1, "the rest": 4}, "states_at_the_fermi_level_per_eV_per_atom_of_its_element": {"Ag 4d": 0.24, "Ga 4s": 0.012, "Ga 4p": 0.047, "Te 5s": 0.007, "Te 5p": 0.77}}, "structure": {"cell": {"a": 7.631, "b": 13.36, "c": 7.499, "beta": 108.67}, "sites": [["Ag", "4a", 0, 0.0848, 0], ["Ag", "4a", 0.005, 0.2547, 0.501], ["Ga", "4a", 0.0148, 0.418, 0.0111], ["Te", "4a", 0.374, 0.4149, 0.1175], ["Te", "4a", 0.383, 0.0772, 0.1372], ["Te", "4a", 0.3828, 0.2429, 0.618]], "relaxed_in": "r²SCAN+rVV10", "starting_structure": "a calculated one from the Alexandria database"}, "ground_state": {"method": "r²SCAN+rVV10", "program": "our DFT code", "energy_above_hull_meV_per_atom": 52, "magnetic_order": "none"}, "notes_on_the_results": {"notes": ["Part of Ga 4p lies far down, among the s bands, which pull its lower mark down to −11.2 eV, and can pull its centre too, which comes out at −4.78 eV, so neither is given as a value.", "Within 1.5 eV of the Fermi level the density of states, per eV and atom and averaged over about 0.1 eV, is highest (0.83) at −1.15 eV. Unaveraged, it is under 0.002, as in a gap or a very light band, from about +0.63 to +1.58 eV."]}, "run_times": {"this_property": ["Our DFT code, r²SCAN+rVV10 single point with density of states (12 atoms, 180 k-points, 1,210-point k-mesh for the density of states): 2.9 min on 16 vCPUs (AMD EPYC)."]}}